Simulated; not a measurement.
{"property": "capture of carriers at a defect's level", "host": "crystalline InGaZnO₄, with Ga and Zn ordered in rows", "formula": "InGaZnO4", "space_group": "P2/m", "defect": "Al on a site of Zn next to N on a site of O", "symbol": "Al_Zn–N_O", "level": "(+2/+1)", "lies_on": "site 3 of O's 4 kinds (2 Ga and 2 Zn at a mean 2.03 Å in the crystal)", "series": ["Capture at the levels of Al_Zn–N_O in crystalline InGaZnO₄, with Ga and Zn ordered in rows", "Capture at the (+2/+1) level of Al_Zn in crystalline InGaZnO₄, with Ga and Zn ordered in rows, alone and with a neighbouring defect", "Capture at the (+2/+1) level of N_O in crystalline InGaZnO₄, with Ga and Zn ordered in rows, alone and with a neighbouring defect"], "method": "Every value is calculated by DFT, and not measured, in our plane-wave PAW DFT code. Each is under its method's name: the screened hybrid HSE06; DD-r²SCAN, which is r²SCAN with a share of 1/ε∞ = 0.247 of unscreened exact exchange; the middle-range hybrid HISS; or plain r²SCAN, whose gap is too narrow. The cell has 168 sites, on r²SCAN's lattice, with one mean-value k-point and smooth cutoffs centred on 510 eV (HSE06 and HISS) and 540 eV (DD-r²SCAN and r²SCAN). Each charge's start came from a search of many sites, shapes and spins in r²SCAN and HSE06, on an earlier build. HSE06 relaxed those starts. To find two states that a downhill path joins, one charge's structure is then given the other charge and relaxed. Each method relaxed both states at those spins, and followed each along the line through the minima, with closed shells kept unpolarised. Lower electronic states were searched for at both minima's structures, and not at the other points. The points take a looser SCF tolerance than the default, which moved a test's energy by under 0.2 meV. Where the carrier leaves its orbital on the defect, the difference of the two curves is extended as a straight line. Levels have Kumagai and Oba's correction (Phys. Rev. B 89, 195205), and count from that method's own band edges. The ions beyond the cell are added, as a second vibration that a point charge displaces, to the relaxation energies, Huang–Rhys factors, light, barriers and cross-sections. Cross-sections follow Alkauskas, Yan and Van de Walle (Phys. Rev. B 90, 075202), on each method's anharmonic curves. All take HSE06's electron–phonon coupling with the bands within 26 meV of the edge, uncorrected for the cell's charge, and a point charge's Sommerfeld factor at HSE06's harmonic mean mass. That analysis is by our own code. There is no spin–orbit coupling, dispersion term, vibrational entropy or narrowing of the gap by vibrations.", "lab_check": {"result": "This kind missed most of the marks that were set before it was compared with measurements. Only its levels passed. The figures are HSE06's, mostly for Si, Ge and GaN, and no gate oxide or silicon nitride was checked.", "levels": "Passed in HSE06 and DD-r²SCAN, and missed in the other two. 55 of 57 were found, and missed by 0.13 eV on average (10% of the gap), and by up to 0.67. DD-r²SCAN's missed by 0.13, HISS's by 0.18 and r²SCAN's by 0.28. Differences within a host missed by 0.14 eV, which is 90% of their mean size, though those over 0.2 eV had the right sign in 93% of pairs. The only three in oxides (Ga₂O₃ and ZnO) were all about 0.4 eV too shallow (34 to 71% of their depth). HSE06's gaps of GaN and AlN are 8% too narrow, and the other hybrids' 5 to 16% too wide. Oxides' gaps may be further off.", "relaxation_energies": "Missed. 20 were too large by 0.17 eV on average (53% of the measured mean), as an offset and not a factor, and the other hybrids' were larger still. In GaN about 0.07 eV of that comes from how the measured ones are defined. Changes within a host were good to 28%, and those over 0.1 eV had the right sign in 96% of pairs. Ten phonon energies were 37% too low, largely as they leave out the ions beyond the cell.", "light": "Missed. All 16 energies were too low, by 0.45 eV on average (17%; DD-r²SCAN's missed by 12% and HISS's by 11%) and by up to 1.3 in ZnO, though changes over 0.2 eV within a host all had the right sign. Ten widths in GaN were within 11% on average, but their order was unreliable.", "cross_sections": "Missed badly. 30 of 44 got a value. The 16 that release under three times their relaxation energy were off by a median factor of 10, and by up to 10⁵. The other 14 were off by a median factor of about 6,000, and by up to 10¹⁰ or more, nearly all too low, as were all 7 at attractive centres.", "barriers": "Missed. The cross-sections' own had a value for only 11, which missed by 0.02 eV on average, or as much as their size. Of the 16 classical barriers on the curves, 8 were under 0.1 eV, and the rest were 0.12 to 2.3 eV. So a high barrier or a small cross-section here doesn't show that the real capture is slow."}, "known_error": "A random sample, of 69 levels of 25 defects, was repeated in HSE06 in a cell about twice as large, at one k-point. In gaps over 2 eV the levels moved by 0.3% of the gap on average, the relaxation energies by 1.5% of their mean and the barriers by 5% of theirs. In narrower gaps those were 1.3%, 7% and 27%, the last mostly in a few cases. Cross-sections typically moved under twofold, but at worst by over 10⁵ (in Ge). By the later, fuller set of those repeats, about one in nine distances between the minima, and one in seven Huang–Rhys factors, moved by 10% or more. Searching 26 crossings in all coordinates changed their barriers by about 20% of their mean, and lowered 5 by over 0.1 eV. In a small cell, VASP's HSE06 repeated 172 sums of the two relaxation energies to 0.3% of their mean in the wider gaps, and to 0.5% in the narrower. In one more it ended in another electronic state, and was 55% higher. A barrier that rests on an extended curve is rough. Searching 61 defects again, with three times the random moves, found a lower state at 7 of their 183 stable charges (4%).", "definitions": "Q is the mass-weighted distance along the straight line from the higher charge's minimum (x = 0) to the lower's (x = 1). A charge's relaxation energy is its energy at the other's structure above its own minimum. Its phonon energy is from the cell's curvature along Q about that minimum, and its Huang–Rhys factor counts the phonons in its relaxation. A barrier on the curves is the least classical energy at which the two states meet, with the carrier at its band's edge. Tunnelling or a crossing off the line can make a real activation energy far lower, and a repulsive centre's field adds to it. Marcus's is (released − λ)²/4λ, for the mean relaxation energy λ, where the two are within twofold. A capture is inverted if it releases more than the final charge's relaxation energy. Light's energies are vertical ones, between the level and that band's edge. They're given where they lie in the gap and both charges keep the carrier on the defect, and don't show that it glows. A width is at half height, for a Gaussian. It takes one vibration along the line for all those in the cell, and so is narrower than they would give wherever soft and stiff ones both take part. A cross-section is for direct capture by many phonons alone, into one final structure, and is the coefficient over √(3kT/m), with the density-of-states mass. It leaves out capture through excited or hydrogen-like states, other vibrations, Auger capture and light, so a real one can be far larger. The carrier is taken to be in its band, though many oxides trap holes by themselves. A host's atom between the sites, with an empty site beside it, has sometimes just swung aside by about 1 Å, with its bonds whole. A small v is a vacancy.", "notes_with_values_in_HSE06_unless_they_name_another_method": ["Some of these results are doubtful; see the notes after them."], "band_gap_eV": {"HSE06": 3.02, "DD-r²SCAN": 4.08, "HISS": 4.04, "r²SCAN": 1.79}, "level_above_valence_band_eV": {"HSE06": 0.55, "DD-r²SCAN": 0.85, "HISS": 1.0, "r²SCAN": -0.66}, "distance_between_the_minima_u½Å": {"HSE06": 6.07, "DD-r²SCAN": 6.1, "HISS": 6.29, "r²SCAN": 5.82}, "longest_move_of_an_atom_Å": {"HSE06": 1.0, "DD-r²SCAN": 1.02, "HISS": 1.06, "r²SCAN": 0.94}, "part_of_each_relaxation_energy_from_ions_beyond_the_cell_eV": 0.26, "states": [{"charge": 2, "net_spin_μB": 0, "structure_in_HSE06": "One O lies between the sites, with 1 N at 1.53 Å, 1 Al at 1.86 Å, 1 In at 2.17 Å and 4 O at 2.79 to 2.80 Å. One Al lies 0.36 Å from a 5-fold site of Zn, with 4 O at 1.76 to 1.89 Å and 1 N at 1.89 Å. One N lies 0.37 Å from a 4-fold site of O, with 1 O at 1.53 Å, 1 Al at 1.89 Å and 2 Ga at 1.99 to 2.00 Å. A 4-fold site of O is empty, 1.09 Å from the O, 2.33 Å from the Al and 2.60 Å from the N.", "relaxation_energy_eV": {"HSE06": 1.72, "DD-r²SCAN": 1.86, "HISS": 2.23, "r²SCAN": 0.54}, "phonon_energy_meV": {"HSE06": 58, "DD-r²SCAN": 58, "HISS": 63, "r²SCAN": 50}, "Huang_Rhys_factor": {"HSE06": 29.0, "DD-r²SCAN": 31.0, "HISS": 35.0, "r²SCAN": 9.3}}, {"charge": 1, "net_spin_μB": 1, "structure_in_HSE06": "One Al lies on a 5-fold site of Zn, with 4 O at 1.79 to 2.22 Å and 1 N at 1.91 Å. One N lies on a 4-fold site of O, with 1 Al at 1.91 Å, 2 Ga at 1.96 to 1.97 Å and 1 Zn at 2.55 Å. Those two atoms are 1.91 Å apart.", "relaxation_is_a_rough_one_from_an_extended_curve_in": "HSE06, DD-r²SCAN, HISS and r²SCAN", "relaxation_energy_eV": {"HSE06": 4.19, "DD-r²SCAN": 4.87, "HISS": 5.16, "r²SCAN": 4.02}, "phonon_energy_meV": {"HSE06": 41, "DD-r²SCAN": 42, "HISS": 43, "r²SCAN": 40}, "Huang_Rhys_factor": {"HSE06": 99.0, "DD-r²SCAN": 110.0, "HISS": 120.0, "r²SCAN": 97.0}}], "electron_capture": {"reaction": "Al_Zn–N_O(+2) + e⁻ → Al_Zn–N_O(+1)", "centre": "attractive", "energy_released_eV": {"HSE06": 2.47, "DD-r²SCAN": 3.23, "HISS": 3.04, "r²SCAN": 2.45}, "barrier_rests_on_an_extended_curve_in": "DD-r²SCAN, HISS and r²SCAN", "no_cross_section": "No usable electron–phonon coupling was obtained."}, "hole_capture": {"reaction": "Al_Zn–N_O(+1) + h⁺ → Al_Zn–N_O(+2)", "centre": "repulsive", "energy_released_eV": {"HSE06": 0.55, "DD-r²SCAN": 0.85, "HISS": 1.0, "r²SCAN": -0.66}, "no_cross_section": "No usable electron–phonon coupling was obtained."}, "agreement_between_methods": {"the_level_lies": {"in the gap's lower half": "HSE06, DD-r²SCAN and HISS", "outside the gap": "r²SCAN"}, "the_lower_barrier_on_the_curves_is": {"the electron's": "HSE06, DD-r²SCAN, HISS and r²SCAN"}, "the_electron's_capture_is": {"not inverted": "HSE06, DD-r²SCAN, HISS and r²SCAN"}, "the_hole's_capture_is": {"not inverted": "HSE06, DD-r²SCAN, HISS and r²SCAN"}, "range_of_λ_among_the_hybrids_as_percent_of_its_mean": 22}, "atoms_in_HSE06": {"orbital_that_takes_the_carrier": "By Löwdin's projections at x = 0.44 and one k-point, which can make like atoms differ, it has 55% on N1 (mostly p) and 25% on O1 (mostly p), and 1% on the half of the atoms that is furthest from the defect.", "bonds_and_near_distances_that_change_most_Å_from_+2_to_+1": ["O1–N1 1.528 → 2.705", "In3–O1 3.152 → 2.228", "In2–O1 3.102 → 2.222", "O4–Al1 1.888 → 2.216", "Ga3–O8 2.254 → 2.160", "O5–Zn1 2.091 → 1.998"], "columns": "atom | place at x = 0, in Å from the defect's middle | move to x = 1, in Å | moments at x = 0 and 1, in μB | Bader charges likewise", "nearest_atoms": ["Al1 | 0.64 0.37 1.07 | -0.04 -0.02 -0.35 | 0.00 0.02 | 2.56 2.56", "N1 | -0.97 -0.56 0.71 | -0.08 -0.04 0.19 | 0.00 0.74 | -1.11 -1.38", "O1 | -0.18 -0.12 -0.53 | 0.69 0.42 -0.60 | 0.00 0.03 | -1.01 -1.44", "O2 | 0.65 2.13 0.92 | -0.03 0.00 0.04 | 0.00 0.00 | -1.49 -1.49", "O3 | 2.17 -0.50 0.94 | -0.03 -0.01 0.02 | 0.00 0.00 | -1.49 -1.49", "O4 | 0.65 0.38 2.96 | -0.05 -0.02 -0.03 | 0.00 0.02 | -1.45 -1.38", "Ga1 | -1.11 -2.55 0.72 | -0.01 -0.01 0.05 | 0.00 0.02 | 1.94 1.94", "Ga2 | -2.76 0.32 0.71 | -0.02 0.00 0.07 | 0.00 0.02 | 1.94 1.94", "In1 | -1.24 -0.71 -2.33 | 0.10 0.06 0.04 | 0.00 0.01 | 1.99 1.98", "In2 | 2.28 -0.73 -2.31 | -0.09 0.09 0.09 | 0.00 0.00 | 1.95 1.98", "In3 | 0.50 2.37 -2.34 | 0.03 -0.14 0.11 | 0.00 0.00 | 1.95 1.98", "O6 | 0.52 -1.53 -3.30 | 0.01 -0.04 -0.06 | 0.00 0.00 | -1.31 -1.33", "O7 | -1.08 1.23 -3.30 | -0.03 0.02 -0.06 | 0.00 0.00 | -1.31 -1.33", "O8 | 0.48 2.20 -5.54 | 0.00 -0.01 -0.08 | 0.00 0.00 | -1.34 -1.33", "Ga3 | 0.49 2.20 -7.79 | 0.00 0.00 0.01 | 0.00 0.00 | 1.99 1.99"]}, "curves_in_HSE06": {"columns": "x | Q in u½Å | the cell's energy in eV above its own minimum, of Al_Zn–N_O(+2) | of Al_Zn–N_O(+1). Brackets mark a point that the curve leaves out, as one charge's electrons are changing their state there or before it, and a dash one that wasn't obtained.", "points": ["-0.32 | -1.93 | 2.672 | (5.432)", "-0.26 | -1.55 | 1.457 | (4.219)", "-0.18 | -1.12 | 0.636 | (3.397)", "-0.13 | -0.77 | 0.268 | (3.028)", "0.00 | 0.00 | 0.000 | (2.752)", "0.11 | 0.67 | 0.120 | (2.842)", "0.22 | 1.35 | 0.381 | 2.738", "0.33 | 2.02 | 0.680 | 2.132", "0.44 | 2.70 | 0.957 | 1.552", "0.56 | 3.37 | 1.174 | 1.057", "0.67 | 4.05 | 1.313 | 0.640", "0.78 | 4.72 | 1.379 | 0.308", "0.89 | 5.39 | 1.406 | 0.084", "1.00 | 6.07 | 1.462 | 0.000", "1.15 | 6.96 | 1.719 | 0.178", "1.26 | 7.67 | (2.190) | 0.631", "1.38 | 8.38 | (2.985) | 1.429", "1.50 | 9.09 | (4.168) | 2.627"]}, "host_crystal": {"primitive_cell_Å": ["6.6346 0.0248 0.0275", "-1.6479 2.8543 0.0000", "1.6985 0.9806 8.6074"], "supercell_matrix": [[-2, -3, 1], [0, 3, -1], [-1, -3, -1]], "nearest_image_Å": 13.2, "means_over_directions_in_r²SCAN": {"optical_permittivity": 4.05, "static_permittivity": 11.9, "mean_longitudinal_optical_phonon_meV": 70}, "masses_of_one_band_and_valley_in_HSE06": {"electron": {"density_of_states": 0.25, "harmonic_mean": 0.25}, "hole": {"density_of_states": 2.1, "harmonic_mean": 1.7}}}, "notes_on_the_results": {"notes_with_values_in_HSE06_unless_they_name_another_method": ["Al_Zn–N_O(+2) is never the lowest charge (a negative U), by at least 0.03 eV: +5 and +1 are equal at 0.59 eV from the valence band's edge, though their lowest states and its own aren't all on one kind of site.", "At the other charge's structure Al_Zn–N_O(+2) has a lower electronic state than the one whose values are given: by 0.57 eV in HSE06 (net spin 0 μB), 0.70 eV in DD-r²SCAN (net spin 2 μB), 0.62 eV in HISS (net spin 2 μB) and 0.51 eV in r²SCAN (net spin 2 μB).", "When the lowest Al_Zn–N_O(+2) was given an electron, a carrier stayed spread over the cell as it relaxed.", "In HSE06, DD-r²SCAN and HISS an atom moves by over 0.6 Å, so one straight vibration describes the change only roughly.", "In r²SCAN the level lies outside the gap, so one of the two charges would give up its carrier to a band.", "In r²SCAN the relaxation energy of Al_Zn–N_O(+2) is from a calculated point that the curves leave out, where the carrier has partly spread. The extended curve passes above it, at 1.17 eV, since the spreading lowers that point and the extension can overshoot.", "In r²SCAN a curve has a hump between the minima, so the straight line is a poor path, and its barriers, phonon energies and cross-sections may be far off."]}, "run_times": ["HSE06 relaxation and search for lower electronic states in our DFT code, 4 runs (168 atoms): 24 to 34 s each on one H100.", "HSE06 in our DFT code: both charges' relaxations, the points of both curves, and the searches for lower electronic states (168 atoms): 340 s on one H100.", "HSE06 relaxation of the perfect supercell, and band edges in the primitive cell, in our DFT code (168 atoms): 20 s on one H200.", "DD-r²SCAN in our DFT code: both charges' relaxations, the points of both curves, and the searches for lower electronic states (168 atoms): 433 s on one H100.", "DD-r²SCAN relaxation of the perfect supercell, and band edges in the primitive cell, in our DFT code (168 atoms): 27 s on one H200.", "HISS in our DFT code: both charges' relaxations, the points of both curves, and the searches for lower electronic states (168 atoms): 563 s on one H100.", "HISS relaxation of the perfect supercell, and band edges in the primitive cell, in our DFT code (168 atoms): 41 s on one H200.", "r²SCAN in our DFT code: both charges' relaxations, the points of both curves, and the searches for lower electronic states (168 atoms): 1,388 s on 32 vCPUs (AMD EPYC 9755).", "r²SCAN relaxation of the perfect supercell, and band edges in the primitive cell, in our DFT code (168 atoms): 18 s on 32 vCPUs (AMD EPYC)."]}